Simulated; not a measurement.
{"formula": "MgPtSi", "space_group": "Pnma", "property": "Seebeck coefficient against doping and temperature", "of": {"carriers": "electrons"}, "method": {"name": "Boltzmann equation at a constant relaxation time, on r²SCAN's bands with spin–orbit coupling", "program": "The DFT code and BoltzTraP2 26.3.1", "known_error": "In our tests on six undoped semimetals at 300 K, it had the wrong sign in four, and missed the measured coefficients by 9 to 177 μV/K. In later tests with the DFT code on ScAs and WSi₂, whose bands overlap by over 1 eV, it had the right signs, and missed their small coefficients by up to 7 μV/K. Our only test on a doped crystal whose bands overlap by over 0.1 eV in r²SCAN was Cu₃SbSe₄, which is really a semiconductor, and there it missed measured coefficients by up to 340 μV/K."}, "notes": ["Each mass is that of one parabolic band with as many electrons and the same conductivity or Seebeck coefficient. Those are of the electrons alone, and count the undoped crystal's own among them.", "The values without an axis are for grains of all orientations side by side.", "While one sign of carrier conducts, the coefficient depends on how the relaxation time changes with energy, and not on its length. The second set of values has scattering in proportion to the density of states, which in doped crystals missed measurements by more, nearly always falling short, and sometimes had the wrong sign. Among undoped semimetals it had the measured sign in CoSi, NbP, NbAs, TaAs and ScAs, but on r²SCAN's bands not in Fe₂VAl.", "Doping only moves the Fermi level in the static crystal's bands, which is crude at 10²¹ per cm³. Phonon drag and polarons are left out, and whether the crystal can be so doped or so heated isn't calculated."], "caution": "Some of these results are doubtful; see the notes after them.", "values": {"seebeck_coefficient_microvolt_per_K": null}, "structure": {"cell": {"a": 6.526, "b": 4.087, "c": 7.199}, "sites": [["Mg", "4c", 0.0067, 0.25, 0.1824], ["Pt", "4c", 0.1755, 0.25, 0.5665], ["Si", "4c", 0.2988, 0.25, 0.8819]], "relaxed_in": "r²SCAN", "starting_structure": "a calculated one from the Materials Cloud three-dimensional crystals database, as copied in the data set Massive Atomic Diversity"}, "ground_state": {"method": "r²SCAN", "program": "dft", "energy_above_hull_meV_per_atom": 2, "magnetic_order": "none"}, "notes_on_the_results": {"notes": ["The interpolation puts a band edge 54 meV beyond every calculated level, which is more than our check allows. So the figures are only a guide, and aren't counted as this crystal's values.", "The undoped crystal's own electrons and holes change the coefficient by 10 μV/K or more up to 10²¹ per cm³ at 300 K, up to 10²¹ at 600 K and up to 10²¹ at 900 K, and the second set's often at heavier doping and lower temperature too. Those values hang on the overlap, and on giving electrons and holes the same relaxation time.", "The bands have an overlap of 2.15 eV, against an overlap of 2.24 eV without spin–orbit coupling. A narrow gap or an overlap can change much with the method, and these results with it.", "Within 0.3 eV of their bottom, the conduction bands have minima at a point near k = (0.07, 0.31, 0) (4 valleys) and at a point near k = (0.25, 0.38, 0) (4 valleys, 0.09 eV higher). Here k is in the reciprocal axes of the conventional cell. Valleys with a barrier of under 15 meV between them count as one.", "BoltzTraP2 interpolated the bands from 801 k-points that symmetry leaves distinct, and misses further points in and around the overlap by about 11 meV.", "If the real crystal has a gap, even HSE06 may leave it too narrow or closed, since the structure was relaxed without one, which can move the bonds that set it.", "The undoped values hang on the overlap, and the coefficient above all on the assumption that electrons and holes have the same relaxation time. At 300, 600 and 900 K the two sets disagree even in its sign, so the bands alone don't settle it.", "The highest power factor is sought among the dopings of 10¹⁷ to 10²¹ per cm³ that give the coefficient the carriers' own sign, and leave the Fermi level within 0.5 eV of the overlap. At 300, 600 and 900 K it is still rising at one of those limits. At 300, 600 and 900 K its coefficient is under 100 μV/K in size, so the carriers' own conduction of heat would leave a poor thermoelectric."]}, "run_times": {"this_property": ["r²SCAN+SOC single point with band energies, 4 runs (12 atoms, 280 k-points): from 31 s (bands at 52 k-points) to 65 s (bands at 281 k-points) on 16 vCPUs (AMD EPYC), summing to 3.4 min.", "BoltzTraP2, band interpolation and Boltzmann transport (12 atoms, 12 bands, 801 irreducible k-points): 18 s on 4 vCPUs (Intel Xeon).", "BoltzTraP2, band interpolation and search for valleys (12 atoms, 12 bands, 801 irreducible k-points): 16 s on 4 vCPUs (Intel Xeon).", "Together these used 57 vCPU-minutes."]}}